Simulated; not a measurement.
{"formula": "Cs2AuCl5", "space_group": "I4mm", "property": "electric field gradients and quadrupole couplings", "method": {"name": "r²SCAN+rVV10", "program": "dft", "known_error": "These runs use's own PAW data, which differ from the ground state's."}, "notes": ["The gradients are for atoms at rest. Vzz is the tensor's principal value of largest size. A coupling is the size of eQVzz/h, for the isotope's tabulated quadrupole moment Q (Stone, IAEA, INDC(NDS)-0833, 2021). A site's number counts its element's sites in the structure's order.", "Spin–orbit coupling is left out, which can move the gradients at and beside Au. In our tests it moved some heavy elements' by next to nothing, and Bi's in Bi₂Se₃ by over half."], "caution": "The crystal's structure or ground state is in some doubt; see the notes after the results.", "structure": {"cell": {"a": 7.099, "c": 10.301}, "sites": [["Cs", "4b", 0, 0.5, 0], ["Au", "2a", 0, 0, 0.241], ["Cl", "2a", 0, 0, 0.9583], ["Cl", "8c", 0.2309, 0.2309, 0.2541]], "relaxed_in": "r²SCAN+rVV10", "starting_structure": "a calculated one from the Alexandria database"}, "values": {"sites": {"Cs": {"Vzz_1e21_V_per_m2": 8.88, "asymmetry": 0.42, "isotope": "133Cs", "quadrupole_coupling_size_MHz": 0.737, "highest_NQR_line_MHz": 0.155}, "Au": {"Vzz_1e21_V_per_m2": -11.0, "asymmetry": 0.0, "Vzz_axis": "along c", "isotope": "197Au", "quadrupole_coupling_size_MHz": 146, "highest_NQR_line_MHz": 72.8}, "Cl1": {"Vzz_1e21_V_per_m2": 4.1, "asymmetry": 0.0, "isotope": "35Cl", "quadrupole_coupling_size_MHz": 8.1, "highest_NQR_line_MHz": 4.05}, "Cl2": {"Vzz_1e21_V_per_m2": 26.8, "asymmetry": 0.1, "isotope": "35Cl", "quadrupole_coupling_size_MHz": 53.0, "highest_NQR_line_MHz": 26.5}}}, "ground_state": {"method": "r²SCAN+rVV10", "program": "dft", "energy_above_hull_meV_per_atom": 24, "magnetic_order": "none"}, "notes_on_the_results": {"notes": ["By Löwdin's projections in the DFT code, Au's d orbitals hold 9.26 electrons, and dxy + dx²−y² − (dxz + dyz)/2 − dz² is −0.58, with z along the axis of Vzz. These counts move charge from anions to cations, so they compare only between sites with like neighbours, and to about 0.03 electron. A positive imbalance makes Vzz more positive, but uneven p orbitals, which aren't counted, often outweigh it.", "The gradient at Au is less sure than the known error says. Those of linear gold(I) were 11 to 38% too small, and those of square-planar gold(III) up to 1.9 mm/s off, most of all where the measured one is near zero.", "The remaining notes are on the crystal's structure and ground state.", "In our tests on compounds of Rh, Ir, Pd, Pt or Au with oxygen or a halogen, so narrow a gap in r²SCAN+rVV10 was typically 45 to 65% narrower than HSE06's, which may itself be too wide."]}, "run_times": {"this_property": ["r²SCAN+rVV10 single point with electric field gradients (8 atoms, 144 k-points): 13 s on 4 vCPUs (Intel Xeon).", "r²SCAN+rVV10 single point (8 atoms, 144 k-points): 17 s on 4 vCPUs (AMD EPYC).", "Together these used 2.0 vCPU-minutes."]}}